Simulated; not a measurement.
{"formula": "C14H10N4", "space_group": "P-1", "property": "band gap under pressure", "method": {"name": "r²SCAN+rVV10, from cells of slightly less and more volume with the shape and atoms relaxed, at 0 K", "program": "dft", "known_error": "In our tests of r²SCAN on nine mostly stiff crystals without moments, the gap's dE/d ln V was on average 1.0 eV from the measured one and its dE/dP 7 meV per GPa, though a soft crystal's error per GPa can be many times that."}, "notes": ["Its molecules, chains or layers are only weakly bound to one another, so the modulus, and any slope per GPa, is rough.", "The remaining notes are on the crystal's structure and ground state.", "In a crystal of molecules, the gap in r²SCAN+rVV10 was typically 35 to 45% narrower than by G₀W₀ in our tests."], "caution": "Some of these results are doubtful; see the notes after them.", "structure": {"cell": {"a": 6.31, "b": 6.607, "c": 7.002, "alpha": 109.9, "beta": 90.33, "gamma": 107.26}, "sites": [["C", "2i", 0.0034, 0.3003, 0.1001], ["C", "2i", 0.1643, 0.1599, 0.7496], ["C", "2i", 0.2297, 0.3158, 0.1123], ["C", "2i", 0.3113, 0.238, 0.9271], ["C", "2i", 0.3453, 0.6004, 0.4657], ["C", "2i", 0.3672, 0.4094, 0.3108], ["C", "2i", 0.4771, 0.6898, 0.6526], ["H", "2i", 0.0741, 0.6456, 0.7617], ["H", "2i", 0.2165, 0.0999, 0.5985], ["H", "2i", 0.2312, 0.6841, 0.4357], ["H", "2i", 0.4845, 0.2417, 0.9196], ["H", "2i", 0.4652, 0.8419, 0.7703], ["N", "2i", 0.0494, 0.8482, 0.251], ["N", "2i", 0.1307, 0.7799, 0.0733]], "relaxed_in": "r²SCAN+rVV10", "starting_structure": "a measured one from the Crystallography Open Database"}, "values": {"gap_slope_with_pressure_meV_per_GPa": -84.1, "gap_slope_with_log_volume_eV": 1.18, "least_direct_gap_slope_with_log_volume_eV": 0.84, "hydrostatic_bulk_modulus_GPa": 14.0}, "ground_state": {"method": "r²SCAN+rVV10", "program": "dft", "energy_above_hull_meV_per_atom": 289, "band_gap_eV": 2.45, "magnetic_order": "none"}, "notes_on_the_results": {"notes": ["With 2% less and more volume (steps of 0.02 in ln V), and the shape and atoms relaxed, the pressure changes by +0.31 and −0.26 GPa, which is a bulk modulus of 14.0 GPa. Each 1% of volume changes a by 0.18%, b by 0.69% and c by 0.23%, and the angles too.", "The r²SCAN+rVV10 gap changes by −23 meV when squeezed and by +24 meV when stretched, so dE/d ln V is 1.18 eV and dE/dP is −84.1 meV per GPa.", "The least direct gap changes by −16 meV when squeezed and by +17 meV when stretched, so its dE/d ln V is 0.84 eV and its dE/dP is −60.0 meV per GPa.", "A slope of under 1 eV in the volume is within the method's error, so even its sign is unsure.", "The remaining notes are on the crystal's structure and ground state.", "Its volume ends 6% smaller than in the measured structure from which it began. The calculation leaves out thermal and zero-point expansion."]}, "run_times": {"this_property": ["r²SCAN+rVV10 relaxation in a fixed cell, 11 runs (28 atoms, 150 k-points): from 16 s (2 steps) to 60 s (9 steps) on 16 vCPUs, summing to 6.0 min.", "r²SCAN+rVV10 single point with band energies, 3 runs (28 atoms, 36 k-points, bands at 84 k-points): 9 to 15 s each on 16 vCPUs (Intel Xeon), summing to 34 s.", "Together these used 1.7 vCPU-hours."]}}